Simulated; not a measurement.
{"formula": "Ba2CuZnMn2F14", "space_group": "C2/c", "property": "band gap and magnetic moments under pressure", "method": {"name": "r²SCAN+U (U = 1.7 eV on Mn), from cells of slightly less and more volume with the shape and atoms relaxed, at 0 K", "program": "dft", "known_error": "In our tests of r²SCAN on nine mostly stiff crystals without moments, the gap's dE/d ln V was on average 1.0 eV from the measured one and its dE/dP 7 meV per GPa, though a soft crystal's error per GPa can be many times that, and those tests say nothing of a magnet's slopes."}, "notes": ["The remaining notes are on the crystal's structure and ground state.", "r²SCAN+U can choose the wrong magnetic order, or give one to a crystal that really has none."], "caution": "Some of these results are doubtful; see the notes after them.", "structure": {"cell": {"a": 13.722, "b": 5.266, "c": 14.533, "beta": 93.25}, "sites": [["Ba", "8f", 0.186, 0.439, 0.1256], ["Cu", "4a", 0, 0, 0], ["Zn", "4e", 0, 0.9468, 0.25], ["Mn", "8f", 0.1187, 0.492, 0.3745], ["F", "8f", 0.0039, 0.3959, 0.6625], ["F", "8f", 0.0481, 0.0627, 0.1263], ["F", "8f", 0.0772, 0.2962, 0.4903], ["F", "8f", 0.1123, 0.215, 0.2908], ["F", "8f", 0.137, 0.2243, 0.9551], ["F", "8f", 0.1652, 0.2708, 0.7712], ["F", "8f", 0.2456, 0.4116, 0.4078]], "relaxed_in": "r²SCAN+U (U = 1.7 eV on Mn)", "starting_structure": "a calculated one from the Materials Project"}, "values": {"gap_slope_with_pressure_meV_per_GPa": -26.1, "gap_slope_with_log_volume_eV": 1.61, "least_direct_gap_slope_with_log_volume_eV": 1.61, "log_moment_slope_with_log_volume": 0.04, "hydrostatic_bulk_modulus_GPa": 61.6}, "ground_state": {"method": "r²SCAN+U", "program": "dft", "energy_above_hull_meV_per_atom": 23, "band_gap_eV": 1.58, "magnetic_order": "ferrimagnetic", "kind_of_order_is_decided_in_this_method": false}, "notes_on_the_results": {"notes": ["With 2% less and more volume (steps of 0.02 in ln V), and the shape and atoms relaxed, in the same magnetic order, the pressure changes by +1.33 and −1.14 GPa, which is a bulk modulus of 61.6 GPa. Each 1% of volume changes a by 0.62%, b by 0.09% and c by 0.31%, and the angles too.", "The r²SCAN+U gap changes by −30 meV when squeezed and by +35 meV when stretched, so dE/d ln V is 1.61 eV and dE/dP is −26.1 meV per GPa.", "The gap stays direct, so the least direct gap has nearly the same slope.", "The integral of the spin density's size, which is 0.46 μB per atom, changes by −0.07% when squeezed and by +0.08% when stretched, so d ln m/d ln V is 0.04. The net moment doesn't change.", "Its elastic constants didn't settle whether the structure is mechanically stable, and these results are for it with its symmetry kept.", "The remaining notes are on the crystal's structure and ground state.", "The magnetic order is undecided, since the lowest states are too close to rank with confidence.", "The gap depends on the order: in r²SCAN+U and on the same k-points, another state, with opposed spins and no net moment, has a gap that is 0.05 eV wider.", "The crystal has moments on Cu, which has no U, and in our tests on such compounds the gap in r²SCAN+U was typically a third of HSE06's."]}, "run_times": {"this_property": ["r²SCAN+U relaxation in a fixed cell, 9 runs (40 atoms, 80 k-points, spin-polarised): from 1.9 min (2 steps) to 8.9 min (8 steps) on 16 vCPUs (Intel Xeon), summing to 38 min.", "r²SCAN+U single point with band energies, 3 runs (40 atoms, 80 k-points, bands at 36 k-points, spin-polarised): 1.9 to 2.4 min each on 16 vCPUs (Intel Xeon), summing to 6.5 min.", "Together these used 12 vCPU-hours."]}}